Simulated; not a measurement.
{"material": "amorphous SiO₂/largely crystalline HfO₂ with an oxide layer of 75% Ho and 25% Ba", "family": "dipole layers between amorphous silica and largely crystalline hafnia", "design": {"dopant": "Ba", "codopant": "Ho", "share": 75}, "added_cations_1e14_per_cm2": {"Ba": 1.81, "Ho": 5.44}, "method": "Learned potentials made this structure. NEP89 quenched the two films, and PET-MAD relaxed them, and then, with every mass set to 25 u, melted the middle of the stack at 5000 K, held it at 3200 K for 4.5 ps, cooled it to 1400 K in 9 ps and then to 100 K, and relaxed it. r²SCAN in our DFT code at 500 eV (PAW, Γ point, dipole correction) then relaxed it for up to 12 steps, towards 0.12 eV/Å. Atoms tagged 0 stayed where the potentials put them, and those tagged 2 moved as one body. The undoped stacks' and crystalline oxides' values were calculated beforehand in our DFT code, with the same PAW files. A threshold shift is the vacuum step of a blank, which is the same stack with a layer of HfO₂, less this stack's. The learned potential is poor for open 4f shells, so it melted Y in place of Ho, and only the DFT relaxation tells the two apart. There Ho is trivalent, with its 4f electrons held in the core, so their levels are left out of the gap.", "check_against_measurements": "This method missed its check: for six elements, differences between mean shifts were 0.32 V off, where 0.25 was allowed and predicting no change gives 0.44. That supports a large change's direction, and not its size. The other quantities are unchecked. No measured shift was compared for Ba. No measured shift was compared for Ho.", "limits": "There is no silicon channel, gate metal or fixed charge, and the layer was put at the interface by hand. The potentials have no explicit long-range electrostatics. PET-MAD's energies favour large dipoles more than r²SCAN's do, so it probably exaggerates differences between layers. The slab's free faces can set its gap. The melt's height is fixed by an assumed volume for each oxide, which the added thickness mostly repeats.", "note": "This is one small glass. Its step scatters from glass to glass by 0.6 to 1.2 V, depending on the layer, so only the mean of many is a prediction. A state's shares are as our DFT code divides it among the atoms, and another division would give other shares.", "caution": "Some of these results are doubtful; see the notes after them.", "zero_of_the_shifts": "The blank only adds HfO₂ to HfO₂, which should shift nothing, yet its vacuum step lies 0.26 ± 0.05 V from that of the stack with no layer, for an unknown cause. So the zero of these shifts is unsure by about that much, and those from the blank were mostly more negative than the measured ones.", "threshold_shift_of_all_cells_V": {"mean": -0.553, "standard_error": 0.078, "cells": 128, "mean_from_the_stack_with_no_layer": -0.289}, "r2SCAN": {"vacuum_step_hafnia_less_silica_eV": -1.069, "slab_gap_eV": 3.793, "highest_filled_state_shares": {"Si": 0.02, "O": 0.96, "Hf": 0.0, "Ho": 0.02, "Ba": 0.01}, "lowest_empty_state_shares": {"Si": 0.0, "O": 0.39, "Hf": 0.61, "Ho": 0.0, "Ba": 0.0}, "threshold_shift_V": -0.953, "largest_force_left_eV_per_angstrom": 0.063, "dopants": {"Ba": {"effective_coordination_number": 4.69, "oxygen_bond_angstrom": 2.705, "share_of_its_oxygens_on_Si": 0.73, "share_of_its_oxygens_on_Hf": 0.36}, "Ho": {"effective_coordination_number": 5.59, "oxygen_bond_angstrom": 2.262, "share_of_its_oxygens_on_Si": 0.58, "share_of_its_oxygens_on_Hf": 0.42}}, "Si_O_Si_bridges": 40, "oxygens_on_one_Si": 16, "O_O_bonds": 0}, "structure_from_the_learned_potentials": {"cell_angstrom": [10.5, 10.5, 29.0], "elements": "Si O Si O Si O Si Si O O O Si O Si O O O Si O O O O Si O Si O O O O Si O O O O O O Si Si Si Si Si O O O O O Si O O O O O O O O O Si O O O Si Si O O O Si O Si O O Si Si O O Hf Hf O O Hf O Hf O O O O Hf Hf O Hf O Hf O O Hf O O O O O Hf O Hf O O O O Hf O O O O Hf O O Hf O O Hf Hf O O Hf O Hf Hf O Hf O O O Hf O O O Hf O O O O O O Hf Hf O O O O Ho O O O Ba Ho O Ho Ho O Ho O Ba O Ho O", "tags": "0101000011111101111111011001100100101110100001111000001000010100110100101212211221211221122211122111212111112212111122111222121212212212221212221111111111111111111", "positions_angstrom": [[3.743, 9.258, 7.108], [5.223, 1.946, 11.071], [0.996, 9.025, 6.267], [2.781, 1.932, 10.151], [5.669, 6.847, 7.275], [3.729, 0.395, 7.322], [1.188, 6.043, 5.948], [9.689, 3.949, 5.716], [10.088, 9.262, 11.974], [2.809, 8.208, 14.863], [6.428, 4.52, 16.013], [8.712, 1.41, 9.15], [0.706, 7.794, 10.021], [3.923, 4.994, 12.031], [6.398, 7.084, 8.7], [8.229, 7.837, 15.683], [4.735, 4.024, 13.104], [9.446, 6.87, 15.962], [10.375, 4.589, 9.867], [9.068, 0.207, 10.167], [0.226, 7.724, 16.553], [9.365, 4.31, 12.324], [3.985, 4.706, 6.069], [0.731, 1.117, 11.691], [4.293, 7.749, 15.349], [5.349, 4.508, 5.143], [6.988, 3.467, 6.977], [8.682, 2.716, 10.119], [3.188, 0.41, 12.407], [10.188, 5.199, 8.382], [9.614, 4.097, 7.343], [2.501, 5.292, 12.78], [8.946, 6.193, 8.666], [3.477, 3.138, 6.307], [4.826, 6.342, 12.045], [4.702, 2.614, 8.389], [7.738, 1.08, 13.794], [9.267, 5.791, 13.084], [4.256, 2.69, 10.032], [4.295, 1.884, 7.004], [9.017, 4.18, 10.732], [2.595, 9.152, 5.959], [4.532, 5.652, 7.319], [8.241, 4.316, 5.011], [0.747, 9.041, 7.878], [3.938, 4.229, 10.555], [9.952, 7.902, 11.076], [8.373, 7.801, 10.496], [10.188, 6.717, 12.119], [8.18, 1.117, 5.972], [0.695, 7.567, 5.6], [9.844, 1.242, 7.982], [0.072, 10.287, 5.779], [0.232, 5.026, 5.13], [1.992, 9.964, 10.216], [2.716, 5.594, 5.544], [6.854, 4.629, 5.825], [5.634, 1.477, 6.192], [7.288, 1.22, 8.383], [8.436, 0.678, 15.211], [9.772, 1.103, 6.33], [9.819, 0.322, 11.593], [5.046, 8.304, 6.772], [3.22, 8.6, 8.502], [7.697, 5.177, 10.476], [7.727, 6.564, 9.591], [6.85, 6.189, 6.335], [1.686, 8.808, 9.165], [0.929, 5.877, 7.558], [10.278, 2.436, 5.532], [2.257, 0.772, 11.139], [7.044, 1.832, 6.887], [7.774, 6.227, 13.248], [3.036, 3.028, 21.976], [5.547, 1.135, 18.371], [1.788, 6.52, 23.563], [5.891, 4.774, 23.987], [5.992, 1.124, 16.441], [2.819, 10.022, 19.868], [0.641, 4.77, 23.989], [1.788, 3.022, 23.563], [6.952, 1.181, 19.929], [8.286, 3.021, 21.977], [1.394, 3.25, 18.7], [6.786, 6.753, 18.228], [9.7, 8.27, 22.459], [7.038, 3.022, 23.563], [9.425, 8.073, 20.062], [2.985, 2.859, 19.891], [0.643, 8.27, 23.983], [4.45, 8.274, 22.458], [5.565, 10.024, 22.173], [3.179, 2.035, 14.93], [2.442, 2.822, 16.535], [6.867, 4.767, 20.013], [0.643, 1.272, 23.986], [8.285, 6.525, 21.976], [9.454, 1.341, 20.308], [3.927, 2.719, 18.013], [5.418, 8.272, 18.657], [3.084, 4.775, 23.935], [7.884, 6.496, 19.892], [0.314, 6.518, 22.173], [4.256, 1.331, 20.322], [1.677, 8.327, 20.083], [1.122, 6.267, 18.798], [8.056, 9.965, 19.81], [9.51, 10.054, 18.374], [0.316, 3.022, 22.173], [3.034, 10.021, 21.975], [9.458, 4.825, 20.01], [9.7, 4.77, 22.46], [3.739, 4.732, 20.252], [6.798, 9.814, 18.152], [0.249, 1.225, 18.601], [4.24, 10.056, 18.496], [8.335, 1.276, 23.934], [1.787, 10.02, 23.56], [0.324, 8.382, 18.526], [1.494, 9.987, 18.243], [9.291, 2.857, 18.094], [9.701, 1.273, 22.459], [5.892, 1.272, 23.988], [7.036, 6.523, 23.562], [8.009, 3.018, 19.786], [3.085, 8.272, 23.933], [2.846, 6.609, 19.872], [3.084, 1.274, 23.928], [6.869, 8.293, 20.235], [8.332, 4.773, 23.931], [4.45, 4.773, 22.46], [9.214, 5.673, 17.065], [8.336, 8.273, 23.935], [8.284, 10.024, 21.977], [0.061, 4.682, 18.165], [5.564, 3.023, 22.174], [3.035, 6.523, 21.976], [5.893, 8.275, 23.986], [4.105, 6.117, 15.48], [0.312, 10.021, 22.173], [6.629, 2.967, 18.252], [4.452, 1.272, 22.457], [7.038, 10.022, 23.564], [5.564, 6.524, 22.172], [4.165, 8.259, 20.358], [4.976, 8.492, 16.617], [1.468, 4.554, 16.339], [4.844, 1.888, 13.277], [10.038, 6.029, 14.57], [5.513, 7.985, 14.283], [1.682, 1.217, 20.084], [1.446, 10.425, 14.669], [7.54, 2.68, 16.22], [8.876, 1.039, 12.652], [6.841, 9.504, 15.726], [1.976, 6.041, 14.685], [7.048, 2.535, 13.98], [5.569, 4.937, 17.943], [0.968, 1.557, 16.687], [5.345, 8.752, 11.852], [6.479, 0.057, 13.541], [5.95, 5.584, 14.121], [4.105, 6.646, 18.375]]}, "structure_after_r2SCAN": {"cell_angstrom": [10.5, 10.5, 29.0], "elements": "Si O Si O Si O Si Si O O O Si O Si O O O Si O O O O Si O Si O O O O Si O O O O O O Si Si Si Si Si O O O O O Si O O O O O O O O O Si O O O Si Si O O O Si O Si O O Si Si O O Hf Hf O O Hf O Hf O O O O Hf Hf O Hf O Hf O O Hf O O O O O Hf O Hf O O O O Hf O O O O Hf O O Hf O O Hf Hf O O Hf O Hf Hf O Hf O O O Hf O O O Hf O O O O O O Hf Hf O O O O Ho O O O Ba Ho O Ho Ho O Ho O Ba O Ho O", "tags": "0101000011111101111111011001100100101110100001111000001000010100110100101212211221211221122211122111212111112212111122111222121212212212221212221111111111111111111", "positions_angstrom": [[3.743, 9.258, 7.108], [5.089, 1.973, 11.01], [0.996, 9.025, 6.267], [2.705, 1.797, 9.963], [5.669, 6.847, 7.275], [3.729, 0.395, 7.322], [1.188, 6.043, 5.948], [9.689, 3.949, 5.716], [10.109, 9.213, 11.931], [2.542, 8.216, 14.256], [6.203, 4.562, 15.581], [8.709, 1.355, 9.132], [0.69, 7.675, 10.018], [3.603, 4.974, 11.796], [6.398, 7.084, 8.7], [7.957, 7.974, 15.29], [4.445, 4.032, 12.869], [9.14, 7.035, 15.694], [10.337, 4.561, 9.862], [9.05, 0.084, 10.065], [0.078, 7.786, 15.932], [9.229, 4.28, 12.269], [3.985, 4.706, 6.069], [0.682, 1.079, 11.552], [3.989, 7.748, 14.821], [5.349, 4.508, 5.143], [6.988, 3.467, 6.977], [8.695, 2.626, 10.122], [3.151, 0.39, 12.294], [10.188, 5.199, 8.382], [9.614, 4.097, 7.343], [2.155, 5.251, 12.475], [8.946, 6.193, 8.666], [3.477, 3.138, 6.307], [4.488, 6.328, 11.743], [4.702, 2.614, 8.389], [7.567, 1.066, 13.466], [8.979, 5.745, 12.99], [4.127, 2.664, 9.954], [4.295, 1.884, 7.004], [8.958, 4.118, 10.672], [2.595, 9.152, 5.959], [4.532, 5.652, 7.319], [8.241, 4.316, 5.011], [0.747, 9.041, 7.878], [3.646, 4.177, 10.35], [9.951, 7.813, 11.103], [8.395, 7.706, 10.522], [10.129, 6.708, 12.276], [8.18, 1.117, 5.972], [0.695, 7.567, 5.6], [9.844, 1.242, 7.982], [0.072, 10.287, 5.779], [0.232, 5.026, 5.13], [1.977, 9.813, 10.263], [2.716, 5.594, 5.544], [6.854, 4.629, 5.825], [5.634, 1.477, 6.192], [7.288, 1.22, 8.383], [8.121, 0.687, 14.948], [9.772, 1.103, 6.33], [9.797, 0.245, 11.481], [5.046, 8.304, 6.772], [3.22, 8.6, 8.502], [7.629, 5.071, 10.342], [7.712, 6.523, 9.583], [6.85, 6.189, 6.335], [1.661, 8.717, 9.163], [0.929, 5.877, 7.558], [10.278, 2.436, 5.532], [2.209, 0.718, 11.044], [7.044, 1.832, 6.887], [7.507, 6.234, 12.87], [2.758, 2.994, 21.381], [5.23, 1.111, 17.811], [1.51, 6.486, 22.967], [5.613, 4.74, 23.391], [5.571, 1.192, 15.829], [2.527, 9.999, 19.281], [0.363, 4.737, 23.394], [1.51, 2.988, 22.967], [6.662, 1.147, 19.377], [8.008, 2.987, 21.381], [1.074, 3.303, 18.243], [6.407, 6.724, 17.639], [9.422, 8.236, 21.863], [6.76, 2.988, 22.968], [9.184, 8.094, 19.589], [2.706, 2.848, 19.327], [0.366, 8.237, 23.388], [4.172, 8.24, 21.863], [5.287, 9.99, 21.578], [2.859, 2.128, 14.51], [2.101, 2.93, 16.047], [6.648, 4.787, 19.379], [0.365, 1.238, 23.39], [8.007, 6.491, 21.381], [9.168, 1.341, 19.699], [3.61, 2.759, 17.457], [5.116, 8.247, 18.073], [2.806, 4.742, 23.339], [7.697, 6.502, 19.182], [0.036, 6.485, 21.578], [3.972, 1.312, 19.724], [1.416, 8.3, 19.521], [0.896, 6.226, 18.3], [7.759, 9.945, 19.234], [9.222, 9.985, 17.824], [0.038, 2.988, 21.577], [2.756, 9.988, 21.38], [9.229, 4.746, 19.533], [9.423, 4.736, 21.864], [3.549, 4.703, 19.654], [6.471, 9.846, 17.562], [-0.046, 1.15, 18.046], [3.914, 10.053, 17.905], [8.057, 1.242, 23.339], [1.509, 9.987, 22.964], [0.047, 8.286, 18.029], [1.18, 9.937, 17.659], [8.948, 2.958, 17.489], [9.423, 1.239, 21.863], [5.614, 1.238, 23.393], [6.758, 6.489, 22.966], [7.716, 2.996, 19.232], [2.807, 8.238, 23.338], [2.601, 6.575, 19.305], [2.806, 1.24, 23.332], [6.627, 8.261, 19.596], [8.054, 4.74, 23.336], [4.172, 4.74, 21.864], [8.963, 6.32, 17.211], [8.058, 8.239, 23.339], [8.007, 9.99, 21.382], [-0.234, 4.681, 17.684], [5.286, 2.989, 21.579], [2.757, 6.489, 21.381], [5.615, 8.241, 23.39], [3.751, 6.134, 14.991], [0.034, 9.987, 21.577], [6.287, 2.922, 17.748], [4.174, 1.238, 21.862], [6.76, 9.989, 22.968], [5.286, 6.49, 21.576], [3.901, 8.24, 19.77], [4.618, 8.542, 16.078], [1.058, 4.64, 15.894], [4.68, 1.908, 13.175], [9.504, 5.824, 14.568], [5.272, 7.961, 13.829], [1.404, 1.189, 19.481], [1.187, 10.373, 14.41], [7.246, 2.692, 15.783], [8.853, 0.989, 12.505], [6.494, 9.54, 15.233], [1.583, 6.158, 14.275], [6.905, 2.538, 13.564], [5.25, 4.9, 17.496], [0.657, 1.639, 16.205], [4.947, 8.814, 11.474], [6.335, 0.042, 13.136], [5.66, 5.629, 13.733], [3.792, 6.634, 17.778]]}, "notes_on_the_results": {"known_limit": "Where our DFT code holds a lanthanide's 4f shell in the core, it uses pslibrary's PAW files with an added f projector. That projector was set by agreement with VASP, so a repeat in VASP isn't wholly independent. "}, "run_times": ["melt and quench of 2 cells with the learned potential PET-MAD, 64 runs (163 atoms): 2,783 to 5,676 s each on 4 vCPUs (AMD EPYC, Intel Xeon).", "r²SCAN relaxation in our DFT code, 128 runs (163 atoms): 131 to 1,271 s each on 16 vCPUs (AMD EPYC, Intel Xeon).", "HSE06 single point in our DFT code, 4 runs (163 atoms): 660 to 1,453 s each on 16 vCPUs (Intel Xeon)."]}